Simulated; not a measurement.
{"molecule": "GaFI2", "what": "The cross section and rate for the ionisation of fluorodiiodogallium by electrons, with its polarisability, in the gas", "formula": "FGaI2", "about": "Each species is calculated as one molecule in vacuum, in its lowest form found. Molecules are chosen to fill series, and some have never been made.", "series": ["The ions of MFI2, in the gas", "The ions of GaI2X, in the gas", "The ions of GaFX2, in the gas", "The ions of GaF₃₋ₙIₙ, in the gas", "The ions of GaFIₙ, in the gas"], "method": {"structure": "The lowest form found of the neutral, a singlet, from starts that the learned potential OrbMol-v2 proposed. It was relaxed in ωB97X-D3(BJ), in PySCF.", "cross_section": "The binary-encounter-Bethe (BEB) model of Kim and Rudd (Phys. Rev. A 50, 3954), a formula with no fitted constant, on the binding and kinetic energies of Hartree–Fock orbitals from PySCF 2.15.1. Those are in def2-TZVP. The level with the largest share (92%) of the orbital that ωB97X-D3(BJ)'s ion lacks is moved to ωB97M-V's vertical ionisation energy, as is any that lies above that, and the others keep Hartree–Fock's energies, which are often too deep. The rates depend strongly on those levels, so they're rougher than the peak. It's the total over all the ions that a collision gives, but leaves out excitation followed by autoionisation. Orbitals of like energies are listed together. Atoms beyond Ne have that basis uncontracted, and SBKJC core potentials, after Huo and Kim (Chem. Phys. Lett. 319, 576). Ionisation from those cores is left out.", "on_G₀W₀'s_levels": "The same sum, on ωB97X-D3(BJ)'s orbitals in that basis, with their binding energies from PySCF's G₀W₀ (density-fitted, by analytic continuation), and with no level moved. Each estimates a band of the photoelectron spectrum, without spin–orbit coupling, though beyond about 20 eV a real band often breaks up into satellites. Levels that DFT puts deeper than 40 eV only keep DFT's energies, and are marked so. A level's make-up is Löwdin's, in the free atoms' orbitals.", "dipole_and_polarisability": "ωB97M-V without its VV10 term, in PySCF, with all electrons in x2c-TZVPPall and diffuse functions. The polarisability is the electronic part alone, from the dipole in small static fields."}, "checks_against_measurements": ["On 13 measured peak cross sections of main-group molecules (etchants, CO2 and halides of Si, Ga, Ge and Sn), BEB on Hartree–Fock's levels is off by a mean of 1.54 Å² (20.6%), and it misses the limits that were set beforehand (20% in values, 50% in their differences, and 85% of those with the right sign). Its mean signed error is -9.8%, and its largest is 3.71 Å². Its differences between related molecules are 38% off, and 10 of the 11 that are clearly not zero have the right sign. On those 13, BEB on G₀W₀'s levels is off by 22.7%, and misses the limits too. On 7 more (alcohols, oxides of nitrogen and C2H2), which are too few to judge, the two are off by 12.5% and 20.6%, or 16.1% and 19.5% with a rough value for SiMe4.", "The rates, and the cross sections away from the peak, aren't checked.", "On 240 measured photoelectron bands up to 20 eV, of 50 small closed-shell molecules with no metal (matched in order), G₀W₀ is off by a mean of 0.24 eV (1.6%) and at most 1.0 eV, which passes the limit of 3% that was set beforehand. On 58 measured first bands of closed shells, many with heavy atoms, G₀W₀ is off by a mean of 0.15 eV (1.3%) and at most 0.5 eV, which passes the limit of 3% that was set beforehand. Radicals' aren't checked.", "On 16 measured polarisabilities (of hydrides, halides, three metallocenes and OsO4), ωB97M-V is off by a mean of 0.31 Å³ (3.6%), which passes the limit of 6% that was set beforehand, as do its trends. It had no case like this one, so this counts as unchecked."], "vertical_ionisation_energy_eV": {"ωB97M-V": 10.07, "PBE0-D3(BJ)": 9.76, "r²SCAN-D4": 9.61, "B2GP-PLYP-D3(BJ)": 10.0, "CCSD(T)": 10.03}, "Hartree–Fock_orbitals_[binding_eV,kinetic_eV,electrons]": [[10.6, 14.6, 2, "moved to the ionisation energy"], [10.8, 14.1, 2], [11.1, 15.7, 2], [11.3, 13.4, 2], [12.1, 20.4, 2], [14.3, 26.9, 2], [16.9, 82.0, 4], [18.2, 71.7, 2], [24.9, 13.5, 4], [34.3, 349.7, 10], [41.9, 108.7, 2], [125.5, 166.7, 6], [181.4, 88.5, 2], [714.5, 1013.4, 2]], "BEB_cross_section_Å²": {"12 eV": 0.81, "15 eV": 3.04, "20 eV": 6.22, "30 eV": 10.0, "50 eV": 12.6, "70 eV": 12.8, "100 eV": 12.1, "200 eV": 9.43, "500 eV": 5.59, "1000 eV": 3.45}, "its_peak": {"eV": 64, "Å²": 12.9}, "BEB_rate_coefficient_for_Maxwellian_electrons_m³_per_s": {"kT = 2 eV": {"value": 4.5e-16, "with_the_methods'_highest_and_lowest_ionisation_energies": [4.5e-16, 5.1e-16]}, "kT = 3 eV": {"value": 3.7e-15, "with_the_methods'_highest_and_lowest_ionisation_energies": [3.7e-15, 3.9e-15]}, "kT = 5 eV": {"value": 2.2e-14, "with_the_methods'_highest_and_lowest_ionisation_energies": [2.2e-14, 2.3e-14]}, "kT = 10 eV": {"value": 1e-13, "with_the_methods'_highest_and_lowest_ionisation_energies": [1e-13, 1.1e-13]}}, "on_G₀W₀'s_levels": {"G₀W₀_levels_[binding_eV,kinetic_eV,electrons,make-up]": [[10.4, 15.0, 4, "99% I 5p"], [10.7, 18.2, 2, "93% I 5p"], [10.9, 15.2, 2, "87% I 5p"], [11.6, 27.9, 2, "76% I 5p"], [13.5, 42.9, 2, "45% I 5p, 31% F 2p"], [14.5, 79.6, 4, "90% F 2p"], [16.3, 58.0, 2, "54% F 2p, 21% Ga 4s"], [21.5, 18.6, 2, "82% I 5s"], [22.0, 20.3, 2, "80% I 5s"], [28.0, 348.7, 10, "98% Ga 3d"], [35.7, 108.7, 2, "87% F 2s"], [107.3, 165.5, 6, "100% Ga 3p", "DFT's"], [158.1, 87.9, 2, "100% Ga 3s", "DFT's"], [673.0, 1012.9, 2, "100% F 1s", "DFT's"]], "BEB_cross_section_Å²": {"12 eV": 0.981, "15 eV": 3.28, "20 eV": 6.64, "30 eV": 10.7, "50 eV": 13.5, "70 eV": 13.8, "100 eV": 13.1, "200 eV": 10.3, "500 eV": 6.14, "1000 eV": 3.8}, "its_peak": {"eV": 65, "Å²": 13.8}, "BEB_rate_coefficient_for_Maxwellian_electrons_m³_per_s": {"kT = 2 eV": 5e-16, "kT = 3 eV": 4e-15, "kT = 5 eV": 2.4e-14, "kT = 10 eV": 1.1e-13}, "agreement": "Its first level, at 10.29 eV, is 1% below ωB97M-V's vertical ionisation energy without its spin–orbit shift. Its peak is 8% above that on Hartree–Fock's levels, and its rate at kT = 3 eV is 9% above theirs."}, "in_ωB97M-V": {"dipole_moment_D": 1.66, "mean_polarisability_Å³": 14.5}, "atoms_in_ωB97X-D3(BJ)_Å": "Ga 0.000 0.000 0.000; F 0.469 -1.065 -1.302; I -0.006 2.384 -0.464; I -0.597 -1.025 2.119", "run_times": ["ωB97X-D3(BJ) relaxations of a neutral species, with its vibrations, and its single points in four functionals and with spin–orbit coupling, and its ions at that structure, its Hartree–Fock orbitals and its dipole in small fields, in PySCF (4 atoms): 425 s on 8 vCPUs (AMD EPYC).", "ωB97X-D3(BJ) single points of a neutral and its cation, with the neutral's Hartree–Fock orbitals and G0W0 levels, in PySCF (4 atoms): 88 s on 4 vCPUs (AMD EPYC)."]}